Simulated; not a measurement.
{"formula": "Pd3Ge", "space_group": "Cmcm", "property": "optical response and colour of a metal", "method": {"name": "r²SCAN", "program": "dft", "known_error": "In our tests on 21 metals, its reflectance near 633 nm missed the measured one by 4 percentage points in the median, but by 19 to 28 in copper, TiN and AuAl₂, and in an earlier test by 38 in VN."}, "notes": ["The spectrum is that of independent particles, without local fields or spin–orbit coupling. The free electrons' damping isn't calculated, but taken as 0.1 eV. The transitions between bands are smeared by 0.1 eV, and their lifetimes, which would smooth peaks and dips, are left out.", "A reflectance is a flat surface's at normal incidence, and the colour is that of its mirror reflection in daylight. They and ε are means over polarisations. The film is free-standing and has that mean ε, and the sunlight is AM1.5G. The sphere is far smaller than the wavelength, and a value for a range is a mean over photon energy.", "The lowest plasmon is taken as the first energy at which ε₁ rises through zero with an ε₂ under 2, or under 5 if that zero is sharp. The strongest peak of energy loss can lie far higher. Over 8 eV ε₁ often grazes zero, so the plasmon can be many eV wide, and another zero could have counted. Its energy hasn't been tested against measurement."], "caution": "The crystal's structure or ground state is in some doubt; see the notes after the results.", "structure": {"cell": {"a": 3.026, "b": 10.401, "c": 7.607}, "sites": [["Pd", "4c", 0, 0.0452, 0.25], ["Pd", "8f", 0, 0.3662, 0.0523], ["Ge", "4c", 0, 0.7386, 0.25]], "relaxed_in": "r²SCAN", "starting_structure": "a calculated one from the Alexandria database"}, "values": {"unscreened_plasma_energy_of_free_electrons_eV": 5.39, "least_unscreened_plasma_energy_over_polarisations_eV": 4.88, "polarisation_of_plasmon_and_onset": "along a", "lowest_plasmon_eV": 19.51, "interband_onset_eV": null, "reflectance_percent": {"450 nm": 50, "550 nm": 56, "633 nm": 59, "650 nm": 60}, "permittivity_at_633_nm": {"ε1": -6.4, "ε2": 16}, "interband_ε2": {"0.5 eV": 43, "0.75 eV": 32, "1 eV": 32, "1.25 eV": 29, "1.5 eV": 22, "2 eV": 15, "3 eV": 9.2, "5 eV": 6.0}, "plasmonic_quality_−ε1/ε2_at_633_nm": 0.4, "colour_CIELAB": {"L*": 79, "a*": 1, "b*": 6, "C*": 6}, "sunlight_absorbed_by_an_opaque_piece_percent": 37, "daylight_through_a_10_nm_film_percent": 30, "width_of_hyperbolic_range_eV": 0.0, "absorption_of_a_small_sphere_in_water_um2_per_um3": {"400 to 700 nm": 22, "700 to 1350 nm": 5.2}, "mean_interband_ε2_from_800_to_2500_nm": 31}, "ground_state": {"method": "r²SCAN", "program": "dft", "energy_above_hull_meV_per_atom": 33, "magnetic_order": "none"}, "notes_on_the_results": {"notes": ["The free electrons' plasma energy is 5.39 eV (5.8 along a, 4.9 along b and 5.5 along c). The plasmon is given for light polarised along a, where the crystal conducts best. That polarisation's ε₁ first rises through zero at 3.01 eV, but with an ε₂ of 7.9 that is too damped to count as a plasmon. The lowest zero that is sharp, or has little loss, is the plasmon at 19.51 eV.", "For light polarised along a, the ε₂ of the transitions between bands is already over 1 at 0.3 eV, the lowest energy that is looked at, so no onset is given. A clear window, in which it stays under 1 just above the plasmon, is looked for only where the plasmon lies under 5 eV.", "At 633 nm, depending on the polarisation, it reflects 57% along a, 62% along b and 59% along c, a contrast of 5 points.", "The absorption of a small sphere of it in water has no strong, clear peak between 0.5 and 5 eV, but rises to 60 μm² per μm³ by 5 eV. The sphere's plasmon needs ε₁ near −3.5 and a small ε₂.", "From 5.73 eV to 7.66 eV, ε₁ is negative for one polarisation and positive for another, and that is the widest of several such stretches. But to count as hyperbolic it has to be larger in size than ε₂ in both, and no such range is 0.05 eV wide. Within that stretch it comes nearest at 6.99 eV, where ε is 0.45 + 5.7i along a, −0.38 + 5.0i along b and 0.02 + 5.0i along c.", "The remaining notes are on the crystal's structure and ground state.", "The crystal lies 33 meV per atom above another structure of this formula, one built by analogy with a form of Pd₃Si, in space group Pnma."]}, "run_times": {"this_property": ["r²SCAN single point with independent-particle optics (8 atoms, 576 k-points, 288-point k-mesh for the optics, 137 bands, k·p interpolation between the k-points): 2.0 min on 4 vCPUs (AMD EPYC)."]}}